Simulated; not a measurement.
{"material": "Ta on CdS(000-1)", "family": "semiconductors under one contact", "design": {"semiconductor": "CdS", "face": "(000-1)", "contact": "Ta"}, "name": "Ta on CdS(000-1)", "semiconductor": "CdS", "semiconductor_face": "(000-1)", "contact": "Ta", "contact_structure": "bcc", "contact_space_group": "Im-3m", "spin": "none, so any magnetic order is left out", "terminating_element": null, "segregated_element": null, "method": "Periodic cells of alternating semiconductor and contact, each with two interfaces and its own orientation of the contact, which takes the strain. The learned potential PET-MAD chose each cell's endings and arrangement. Our DFT code then relaxed all but the semiconductor's middle in r²SCAN (PAW, 480 eV). A barrier joins r²SCAN's Fermi level to the bulk's HSE06 band edges through the electrostatic potential in that middle, with spin–orbit coupling in the valence edge. It is the named face's, and the interface energy is the mean of that face's and the opposite one's. The interface energy is against the bulk semiconductor and the strained contact, whose strain energy is the learned potential's, at the chemical potentials given, and against the pure element for any added atoms. A relaxation has settled once its forces are under 0.12 eV/Å and the next step promises under 0.03 eV, or once they are under 0.35 eV/Å and two steps have gained under 0.03 eV.", "check_against_measurements": {"summary": "The calculated electron barriers were compared with 84 published values, for cleanly laid metals and a few silicides on 16 semiconductors, and their difference between two semiconductors under one contact was 0.42 eV off (root mean square), or 0.38 eV without two partly finished cases. Diamond, SiC, GaN and ZnO were then set aside, as their barriers had been 0.6 to 1.2 eV off in separate checks of changing the contact, and on the other eleven it was 0.30 eV off, against 0.58 eV for predicting none, with barriers that were 0.16 eV too low on average, and nearly 0.4 eV on ZnS, ZnTe and CdTe. The difference between two contacts on one III–V crystal was worse than predicting none, and so was that between two nitrides or other such compounds on Si or Ge. On Ge, counting a later comparison, six of the seven contacts that were calculated under 0.35 eV measure 0.49 to 0.60. The ordered alloys, InAs, GaSb, AlSb, AlP, BP, BAs, BeTe, CdSe, the polar faces of CdS, compound contacts on any of these but Si and Ge, hole barriers, interface energies and the effect of changing the face are unchecked.", "properties": {"electron barrier": {"bar": "missed, with an error in a change of 0.42 eV, against a bar of 0.40 and 1.50 for predicting no change, once two partly finished cases are counted", "least_change_taken_as_resolved": "0.45 eV"}}, "failed": {"a barrier's change between two contacts on one III–V crystal": "an error in a change of 0.22 eV, against a bar of 0.40 and 0.17 for predicting no change", "a barrier's change between two nitrides or other such compounds on Si or Ge": "an error in a change of 0.36 eV, against a bar of 0.40 and 0.26 for predicting no change"}}, "notes": ["a negative interface energy may mean that the two crystals gain by reacting, or may come from a free chemical potential's being put in the middle of its range. The barrier is that of the arrangements found, and another search could give a different one", "on this polar face the barrier is rough, as the potential's slope in the semiconductor's middle is followed in a straight line to the face", "every interface is clean and at 0 K; the search lets the outer 3 to 4 Å of each crystal mix, which for a reactive metal can take up most or all of the contact, as that may be only 11 Å thick", "the search is short and can miss the lowest arrangement, and the barriers have no image lowering or band bending", "the k-mesh is shifted to leave out the zone's centre, so states at a band's very edge aren't sampled; a negative barrier means that the Fermi level lies in the band, and its size is rough", "VASP supplied the band edges' small steps from the k-mesh to the true extrema, and the spin–orbit shift", "the search could add or remove outer atoms, so the element that meets the contact needn't be the one that usually ends this face"], "caution": "Some of these results are doubtful; see the notes after them.", "electron_barrier_eV": 0.03, "hole_barrier_eV": 2.13, "hse06_band_gap_eV": 2.16, "interface_energy_J_per_m2": -0.41, "values_are": "means over the cells", "cells_without_a_result": 0, "barrier_standard_error_eV": 0.12, "barrier_standard_error_is": "from these cells' scatter", "chemical_potentials_against_the_elements_eV": {"Cd": -0.81, "S": -0.81, "Ta": 0.0}, "cells": [{"contact_face": "(110)", "contact_strains_percent": [1.5, -3.9], "area_angstrom2": 60.2, "formula": "Cd27S35Ta48", "electron_barrier_eV": -0.19, "hole_barrier_eV": 2.36, "interface_energy_J_per_m2": -0.46, "rough_electron_barrier_at_the_opposite_face_eV": 0.28, "depth_of_the_deepest_atom_whose_bonding_differs_from_the_bulks_angstrom": 4.3, "k_mesh": [4, 4, 1], "largest_force_eV_per_angstrom": 0.049, "relaxation_settled": true, "thickest_mixed_layer_angstrom": 0.0, "contact_atoms": 48, "contact_atoms_over_3.6_angstrom_from_the_semiconductors": 32, "structure_from_the_learned_potential": {"lattice_angstrom": [[0.0, 7.223, 0.0], [-8.341, 0.0, 0.0], [1.176, -1.289, 39.105]], "species": ["Ta", "Ta", "Ta", "Ta", "Ta", "Ta", "Ta", "Ta", "Ta", "Ta", "Ta", "Ta", "Ta", "Ta", "Ta", "Ta", "S", "S", "S", "S", "S", "S", "Cd", "Cd", "Cd", "Cd", "S", "S", "S", "S", "Cd", "Cd", "Cd", "Cd", "S", "S", "S", "S", "Cd", "Cd", "Cd", "Cd", "S", "S", "S", "S", "Cd", "Cd", "Cd", "Cd", "S", "S", "S", "S", "Cd", "Cd", "Cd", "Cd", "S", "S", "S", "S", "Cd", "Cd", "Cd", "Cd", "S", "S", "S", "S", "Cd", "Cd", "Cd", "S", "S", "S", "S", "S", "Ta", "Ta", "Ta", "Ta", "Ta", "Ta", "Ta", "Ta", "Ta", "Ta", "Ta", "Ta", "Ta", "Ta", "Ta", "Ta", "Ta", "Ta", "Ta", "Ta", "Ta", "Ta", "Ta", "Ta", "Ta", "Ta", "Ta", "Ta", "Ta", "Ta", "Ta", "Ta"], "cartesian_positions_angstrom": [[-3.841, 3.068, -15.554], [-0.659, 2.155, -15.459], [-5.94, 1.264, -15.449], [-6.995, 4.01, -15.448], [-2.749, 0.343, -15.409], [-1.738, 4.888, -15.391], [-4.864, 5.804, -15.393], [-8.001, 6.688, -15.315], [-2.308, 2.592, -13.289], [-5.387, 3.499, -13.248], [-4.35, 0.848, -13.161], [-7.453, 1.762, -13.018], [-0.258, 4.407, -12.974], [-3.298, 5.312, -12.976], [-6.387, 6.183, -12.939], [-1.154, 7.175, -12.908], [-3.898, 2.872, -11.491], [-0.92, 2.339, -11.422], [-6.76, 4.128, -11.385], [-4.541, 6.576, -11.289], [-7.545, 0.122, -11.227], [-1.641, 5.449, -11.194], [-2.077, 3.65, -9.041], [-6.254, 3.656, -8.842], [-4.19, 7.211, -8.794], [-0.034, 7.211, -8.765], [-2.114, 1.238, -8.108], [-6.252, 1.252, -8.059], [-4.144, 4.78, -8.06], [-0.023, 4.802, -8.032], [-8.341, 4.816, -5.5], [-6.256, 1.204, -5.5], [-4.17, 4.816, -5.5], [-2.085, 1.204, -5.5], [-6.256, 3.612, -4.666], [-4.17, 0.0, -4.666], [-2.085, 3.612, -4.666], [0.0, 0.0, -4.666], [-6.256, 3.612, -2.112], [-4.17, 0.0, -2.112], [-2.085, 3.612, -2.112], [0.0, 0.0, -2.112], [-8.341, 4.816, -1.277], [-6.256, 1.204, -1.277], [-4.17, 4.816, -1.277], [-2.085, 1.204, -1.277], [-8.341, 4.816, 1.277], [-6.256, 1.204, 1.277], [-4.17, 4.816, 1.277], [-2.085, 1.204, 1.277], [-6.256, 3.612, 2.112], [-4.17, 0.0, 2.112], [-2.085, 3.612, 2.112], [0.0, 0.0, 2.112], [-6.256, 3.612, 4.666], [-4.17, 0.0, 4.666], [-2.085, 3.612, 4.666], [0.0, 0.0, 4.666], [-8.341, 4.816, 5.5], [-6.256, 1.204, 5.5], [-4.17, 4.816, 5.5], [-2.085, 1.204, 5.5], [-6.444, 0.985, 7.916], [-0.05, 4.712, 8.037], [-4.21, 4.846, 8.055], [-2.158, 1.194, 8.082], [-6.247, 3.477, 8.758], [-0.103, 7.095, 9.014], [-2.143, 3.642, 9.016], [-4.26, 0.062, 8.943], [-5.248, 1.934, 10.463], [-1.802, 4.296, 11.449], [-0.104, 6.552, 11.493], [-3.966, 2.939, 12.355], [-7.016, 3.982, 12.36], [-0.973, 1.798, 12.349], [-6.234, 0.548, 12.479], [-3.295, 6.641, 12.514], [-0.524, 3.597, 14.079], [-5.777, 2.7, 14.091], [-1.56, 6.231, 14.145], [-2.683, 1.726, 14.083], [-3.664, 4.541, 14.207], [-7.925, 0.9, 14.203], [-6.838, 5.464, 14.226], [-4.764, -0.046, 14.321], [-7.342, 3.169, 16.479], [-4.21, 2.252, 16.482], [-2.113, 4.03, 16.496], [-1.102, 1.356, 16.514], [-0.053, 5.858, 16.553], [-3.136, 6.729, 16.551], [-5.252, 4.952, 16.536], [-6.326, 0.456, 16.571], [-2.65, 1.787, 18.889], [-3.684, 4.496, 18.902], [-5.778, 2.702, 18.888], [-4.731, -0.016, 18.919], [-6.817, 5.406, 18.92], [-0.562, 3.597, 18.895], [-7.867, 0.894, 18.914], [-1.602, 6.298, 18.923], [-4.225, 2.255, 21.261], [-5.264, 4.952, 21.319], [-7.348, 3.148, 21.294], [-6.297, 0.437, 21.29], [-0.03, 5.84, 21.327], [-2.124, 4.045, 21.307], [-1.077, 1.329, 21.264], [-3.17, 6.747, 21.3]]}, "structure_relaxed_in_r2scan": {"lattice_angstrom": [[0.0, 7.223, 0.0], [-8.341, 0.0, 0.0], [1.195, -1.263, 39.171]], "species": ["Ta", "Ta", "Ta", "Ta", "Ta", "Ta", "Ta", "Ta", "Ta", "Ta", "Ta", "Ta", "Ta", "Ta", "Ta", "Ta", "S", "S", "S", "S", "S", "S", "Cd", "Cd", "Cd", "Cd", "S", "S", "S", "S", "Cd", "Cd", "Cd", "Cd", "S", "S", "S", "S", "Cd", "Cd", "Cd", "Cd", "S", "S", "S", "S", "Cd", "Cd", "Cd", "Cd", "S", "S", "S", "S", "Cd", "Cd", "Cd", "Cd", "S", "S", "S", "S", "Cd", "Cd", "Cd", "Cd", "S", "S", "S", "S", "Cd", "Cd", "Cd", "S", "S", "S", "S", "S", "Ta", "Ta", "Ta", "Ta", "Ta", "Ta", "Ta", "Ta", "Ta", "Ta", "Ta", "Ta", "Ta", "Ta", "Ta", "Ta", "Ta", "Ta", "Ta", "Ta", "Ta", "Ta", "Ta", "Ta", "Ta", "Ta", "Ta", "Ta", "Ta", "Ta", "Ta", "Ta"], "cartesian_positions_angstrom": [[-3.84, 3.086, -15.561], [-0.692, 2.18, -15.507], [-5.935, 1.268, -15.494], [-6.976, 3.997, -15.478], [-2.763, 0.377, -15.48], [-1.74, 4.909, -15.44], [-4.879, 5.801, -15.44], [-8.006, 6.692, -15.424], [-2.339, 2.629, -13.276], [-5.368, 3.513, -13.235], [-4.365, 0.846, -13.146], [-7.454, 1.817, -13.071], [-0.269, 4.431, -13.042], [-3.298, 5.388, -13.042], [-6.404, 6.201, -12.997], [-1.12, 7.211, -12.991], [-3.964, 2.715, -11.425], [-0.95, 2.3, -11.431], [-6.798, 4.113, -11.408], [-4.564, 6.529, -11.293], [-7.52, 0.17, -11.271], [-1.642, 5.472, -11.252], [-2.092, 3.629, -9.095], [-6.252, 3.663, -8.855], [-4.184, 7.223, -8.816], [-0.028, 7.21, -8.81], [-2.105, 1.233, -8.078], [-6.256, 1.249, -8.042], [-4.138, 4.785, -8.044], [-0.037, 4.802, -8.033], [-8.341, 4.816, -5.5], [-6.256, 1.204, -5.5], [-4.17, 4.816, -5.5], [-2.085, 1.204, -5.5], [-6.256, 3.612, -4.666], [-4.17, 0.0, -4.666], [-2.085, 3.612, -4.666], [0.0, 0.0, -4.666], [-6.256, 3.612, -2.112], [-4.17, 0.0, -2.112], [-2.085, 3.612, -2.112], [0.0, 0.0, -2.112], [-8.341, 4.816, -1.277], [-6.256, 1.204, -1.277], [-4.17, 4.816, -1.277], [-2.085, 1.204, -1.277], [-8.341, 4.816, 1.277], [-6.256, 1.204, 1.277], [-4.17, 4.816, 1.277], [-2.085, 1.204, 1.277], [-6.256, 3.612, 2.112], [-4.17, 0.0, 2.112], [-2.085, 3.612, 2.112], [0.0, 0.0, 2.112], [-6.256, 3.612, 4.666], [-4.17, 0.0, 4.666], [-2.085, 3.612, 4.666], [0.0, 0.0, 4.666], [-8.341, 4.816, 5.5], [-6.256, 1.204, 5.5], [-4.17, 4.816, 5.5], [-2.085, 1.204, 5.5], [-6.435, 0.999, 7.934], [-0.048, 4.714, 8.055], [-4.217, 4.828, 8.081], [-2.165, 1.169, 8.105], [-6.256, 3.468, 8.784], [-0.093, 7.095, 9.018], [-2.141, 3.619, 8.995], [-4.279, 0.048, 8.949], [-5.291, 1.91, 10.546], [-1.786, 4.274, 11.474], [-0.083, 6.514, 11.547], [-3.945, 2.963, 12.389], [-7.005, 4.0, 12.383], [-0.954, 1.78, 12.43], [-6.217, 0.513, 12.537], [-3.291, 6.597, 12.519], [-0.503, 3.67, 14.128], [-5.749, 2.775, 14.139], [-1.534, 6.306, 14.186], [-2.678, 1.81, 14.173], [-3.614, 4.584, 14.219], [-7.885, 0.943, 14.281], [-6.807, 5.54, 14.228], [-4.702, 0.007, 14.372], [-7.328, 3.188, 16.541], [-4.2, 2.287, 16.552], [-2.091, 4.073, 16.578], [-1.079, 1.39, 16.595], [-0.024, 5.899, 16.599], [-3.12, 6.775, 16.613], [-5.226, 4.995, 16.589], [-6.288, 0.471, 16.642], [-2.639, 1.806, 18.925], [-3.68, 4.505, 18.918], [-5.763, 2.735, 18.924], [-4.722, -0.002, 18.965], [-6.812, 5.414, 18.933], [-0.565, 3.614, 18.91], [-7.844, 0.914, 18.956], [-1.594, 6.308, 18.925], [-4.206, 2.265, 21.33], [-5.26, 4.964, 21.376], [-7.339, 3.167, 21.357], [-6.288, 0.442, 21.374], [-0.043, 5.861, 21.364], [-2.116, 4.083, 21.355], [-1.07, 1.353, 21.321], [-3.171, 6.769, 21.34]]}}, {"contact_face": "(110)", "contact_strains_percent": [0.7, -3.2], "area_angstrom2": 90.4, "formula": "Cd41S51Ta72", "electron_barrier_eV": 0.21, "hole_barrier_eV": 1.96, "interface_energy_J_per_m2": -0.36, "rough_electron_barrier_at_the_opposite_face_eV": -0.02, "k_mesh": [4, 4, 1], "largest_force_eV_per_angstrom": 0.106, "relaxation_settled": true, "thickest_mixed_layer_angstrom": 0.0, "contact_atoms": 72, "contact_atoms_over_3.6_angstrom_from_the_semiconductors": 48, "structure_from_the_learned_potential": {"lattice_angstrom": [[-4.17, 7.223, 0.0], [-8.341, -7.223, 0.0], [1.346, 0.937, 39.022]], "species": ["Ta", "Ta", "Ta", "Ta", "Ta", "Ta", "Ta", "Ta", "Ta", "Ta", "Ta", "Ta", "Ta", "Ta", "Ta", "Ta", "Ta", "Ta", "Ta", "Ta", "Ta", "Ta", "Ta", "Ta", "S", "S", "S", "S", "S", "S", "S", "S", "Cd", "Cd", "Cd", "Cd", "Cd", "Cd", "S", "S", "S", "S", "S", "S", "Cd", "Cd", "Cd", "Cd", "Cd", "Cd", "S", "S", "S", "S", "S", "S", "Cd", "Cd", "Cd", "Cd", "Cd", "Cd", "S", "S", "S", "S", "S", "S", "Cd", "Cd", "Cd", "Cd", "Cd", "Cd", "S", "S", "S", "S", "S", "S", "Cd", "Cd", "Cd", "Cd", "Cd", "Cd", "S", "S", "S", "S", "S", "S", "Cd", "Cd", "Cd", "Cd", "Cd", "Cd", "S", "S", "S", "S", "S", "S", "Cd", "Cd", "Cd", "Cd", "Cd", "S", "S", "S", "S", "S", "S", "S", "Ta", "Ta", "Ta", "Ta", "Ta", "Ta", "Ta", "Ta", "Ta", "Ta", "Ta", "Ta", "Ta", "Ta", "Ta", "Ta", "Ta", "Ta", "Ta", "Ta", "Ta", "Ta", "Ta", "Ta", "Ta", "Ta", "Ta", "Ta", "Ta", "Ta", "Ta", "Ta", "Ta", "Ta", "Ta", "Ta", "Ta", "Ta", "Ta", "Ta", "Ta", "Ta", "Ta", "Ta", "Ta", "Ta", "Ta", "Ta"], "cartesian_positions_angstrom": [[-2.294, 3.498, -15.441], [-10.638, 1.664, -15.415], [-5.072, -2.527, -15.422], [-9.208, -0.68, -15.411], [-6.473, 5.27, -15.396], [-6.454, -0.114, -15.392], [-0.897, 1.089, -15.407], [-3.696, 0.446, -15.408], [-7.854, -3.16, -15.402], [-5.054, 2.919, -15.361], [-7.843, 2.3, -15.354], [-3.688, 5.913, -15.357], [-9.896, -2.188, -13.165], [-5.787, -4.071, -13.116], [-1.659, -0.436, -13.117], [-2.975, 1.976, -13.134], [-5.683, 1.413, -13.014], [-4.452, -1.06, -13.058], [-7.179, -1.675, -13.043], [-8.585, -4.64, -13.032], [-11.311, 0.21, -13.013], [-7.159, 3.803, -12.981], [-8.442, 0.812, -12.97], [-4.299, 4.449, -12.92], [-2.211, 3.482, -11.411], [-3.311, 0.292, -11.382], [-6.387, -0.201, -11.326], [-9.59, -0.577, -11.343], [-7.337, -3.441, -11.306], [-8.505, 2.605, -11.256], [-5.5, 3.168, -11.253], [-4.345, 6.364, -11.272], [-8.363, -0.038, -8.957], [-6.291, 3.58, -8.818], [-6.219, -3.64, -8.926], [-4.173, 0.077, -8.86], [-10.378, -3.607, -8.808], [-4.154, 7.134, -8.786], [-4.174, -2.364, -8.131], [-10.434, 1.19, -8.097], [-6.298, 1.166, -8.054], [-2.034, 1.195, -8.057], [-8.308, -2.407, -8.049], [-4.162, 4.729, -8.017], [-10.426, 1.204, -5.5], [-4.17, -2.408, -5.5], [-8.341, -2.408, -5.5], [-6.256, 1.204, -5.5], [-4.17, 4.816, -5.5], [-2.085, 1.204, -5.5], [-8.341, 0.0, -4.666], [-6.256, 3.612, -4.666], [-6.256, -3.612, -4.666], [-4.17, 0.0, -4.666], [-2.085, 3.612, -4.666], [0.0, 0.0, -4.666], [-8.341, 0.0, -2.112], [-6.256, 3.612, -2.112], [-6.256, -3.612, -2.112], [-4.17, 0.0, -2.112], [-2.085, 3.612, -2.112], [0.0, 0.0, -2.112], [-10.426, 1.204, -1.277], [-4.17, -2.408, -1.277], [-8.341, -2.408, -1.277], [-6.256, 1.204, -1.277], [-4.17, 4.816, -1.277], [-2.085, 1.204, -1.277], [-10.426, 1.204, 1.277], [-4.17, -2.408, 1.277], [-8.341, -2.408, 1.277], [-6.256, 1.204, 1.277], [-4.17, 4.816, 1.277], [-2.085, 1.204, 1.277], [-8.341, 0.0, 2.112], [-6.256, 3.612, 2.112], [-6.256, -3.612, 2.112], [-4.17, 0.0, 2.112], [-2.085, 3.612, 2.112], [0.0, 0.0, 2.112], [-8.341, 0.0, 4.666], [-6.256, 3.612, 4.666], [-6.256, -3.612, 4.666], [-4.17, 0.0, 4.666], [-2.085, 3.612, 4.666], [0.0, 0.0, 4.666], [-10.426, 1.204, 5.5], [-4.17, -2.408, 5.5], [-8.341, -2.408, 5.5], [-6.256, 1.204, 5.5], [-4.17, 4.816, 5.5], [-2.085, 1.204, 5.5], [-6.138, 1.21, 7.952], [-10.616, 1.261, 8.012], [-8.331, -2.53, 8.021], [-2.153, 1.128, 8.032], [-4.156, 4.791, 8.056], [-4.116, -2.329, 8.137], [-8.394, 0.011, 8.417], [-10.386, -3.677, 8.983], [-6.258, -3.628, 9.027], [-6.189, 3.55, 8.945], [-4.201, 0.071, 9.073], [-0.054, -0.037, 9.032], [-8.241, 0.439, 10.733], [-4.595, 2.41, 10.728], [-7.252, -3.976, 11.31], [-1.905, 2.91, 11.513], [-0.329, 0.365, 11.51], [-6.509, 1.469, 12.305], [-7.815, -1.575, 12.296], [-10.991, -1.873, 12.379], [-5.586, 4.578, 12.398], [-3.345, -0.009, 12.479], [-9.96, 1.124, 12.522], [-4.641, -3.086, 12.552], [-7.945, -5.218, 13.976], [-3.766, 3.842, 13.995], [-9.235, -2.771, 14.006], [-6.601, 3.18, 14.095], [-2.348, 1.462, 14.1], [-7.894, 0.212, 14.088], [-0.987, -0.974, 14.126], [-5.089, 0.793, 14.209], [-10.733, -0.391, 14.266], [-6.444, -2.18, 14.221], [-3.719, -1.603, 14.235], [-5.193, -4.61, 14.337], [-8.593, -1.314, 16.432], [-1.654, 2.942, 16.428], [-0.262, 0.542, 16.46], [-7.204, 1.699, 16.483], [-4.428, 2.37, 16.461], [-7.243, -3.731, 16.474], [-3.072, 5.303, 16.476], [-5.825, 4.75, 16.47], [-3.032, -0.034, 16.507], [-5.819, -0.675, 16.535], [-9.997, 1.086, 16.569], [-4.435, -3.08, 16.585], [-3.741, 3.839, 18.851], [-2.339, 1.441, 18.849], [-0.956, -0.975, 18.863], [-6.516, 3.237, 18.864], [-5.122, 0.845, 18.862], [-3.732, -1.573, 18.894], [-7.904, 0.207, 18.873], [-6.519, -2.199, 18.861], [-5.127, -4.608, 18.9], [-10.693, -0.402, 18.874], [-9.293, -2.798, 18.836], [-7.91, -5.213, 18.859], [-4.419, 2.339, 21.257], [-3.038, -0.075, 21.236], [-5.813, 4.731, 21.261], [-7.189, 1.731, 21.258], [-5.818, -0.68, 21.242], [-4.429, -3.095, 21.26], [-8.59, -1.291, 21.242], [-7.21, -3.7, 21.234], [-9.984, 1.106, 21.257], [-3.031, 5.332, 21.254], [-1.647, 2.924, 21.23], [-0.257, 0.511, 21.258]]}, "structure_relaxed_in_r2scan": {"lattice_angstrom": [[-4.17, 7.223, 0.0], [-8.341, -7.223, 0.0], [1.351, 0.935, 39.086]], "species": ["Ta", "Ta", "Ta", "Ta", "Ta", "Ta", "Ta", "Ta", "Ta", "Ta", "Ta", "Ta", "Ta", "Ta", "Ta", "Ta", "Ta", "Ta", "Ta", "Ta", "Ta", "Ta", "Ta", "Ta", "S", "S", "S", "S", "S", "S", "S", "S", "Cd", "Cd", "Cd", "Cd", "Cd", "Cd", "S", "S", "S", "S", "S", "S", "Cd", "Cd", "Cd", "Cd", "Cd", "Cd", "S", "S", "S", "S", "S", "S", "Cd", "Cd", "Cd", "Cd", "Cd", "Cd", "S", "S", "S", "S", "S", "S", "Cd", "Cd", "Cd", "Cd", "Cd", "Cd", "S", "S", "S", "S", "S", "S", "Cd", "Cd", "Cd", "Cd", "Cd", "Cd", "S", "S", "S", "S", "S", "S", "Cd", "Cd", "Cd", "Cd", "Cd", "Cd", "S", "S", "S", "S", "S", "S", "Cd", "Cd", "Cd", "Cd", "Cd", "S", "S", "S", "S", "S", "S", "S", "Ta", "Ta", "Ta", "Ta", "Ta", "Ta", "Ta", "Ta", "Ta", "Ta", "Ta", "Ta", "Ta", "Ta", "Ta", "Ta", "Ta", "Ta", "Ta", "Ta", "Ta", "Ta", "Ta", "Ta", "Ta", "Ta", "Ta", "Ta", "Ta", "Ta", "Ta", "Ta", "Ta", "Ta", "Ta", "Ta", "Ta", "Ta", "Ta", "Ta", "Ta", "Ta", "Ta", "Ta", "Ta", "Ta", "Ta", "Ta"], "cartesian_positions_angstrom": [[-2.347, 3.516, -15.516], [-10.685, 1.715, -15.473], [-5.115, -2.488, -15.466], [-9.27, -0.662, -15.506], [-6.517, 5.329, -15.458], [-6.516, -0.092, -15.495], [-0.948, 1.123, -15.472], [-3.734, 0.51, -15.475], [-7.902, -3.101, -15.468], [-5.098, 2.946, -15.485], [-7.888, 2.344, -15.461], [-3.72, 5.958, -15.457], [-9.969, -2.162, -13.232], [-5.822, -3.996, -13.155], [-1.646, -0.378, -13.138], [-3.096, 1.962, -13.083], [-5.8, 1.447, -13.168], [-4.488, -1.005, -13.084], [-7.274, -1.648, -13.06], [-8.648, -4.608, -13.076], [-11.328, 0.247, -13.061], [-7.183, 3.849, -13.048], [-8.516, 0.906, -13.056], [-4.346, 4.512, -13.023], [-2.186, 3.505, -11.438], [-3.201, 0.183, -11.339], [-6.314, -0.159, -11.394], [-9.478, -0.612, -11.408], [-7.348, -3.457, -11.324], [-8.519, 2.697, -11.281], [-5.412, 3.071, -11.366], [-4.303, 6.377, -11.297], [-8.354, -0.057, -8.98], [-6.263, 3.534, -8.9], [-6.197, -3.666, -8.966], [-4.166, 0.024, -8.878], [-10.366, -3.593, -8.83], [-4.176, 7.143, -8.787], [-4.141, -2.412, -8.114], [-10.427, 1.167, -8.085], [-6.285, 1.139, -8.05], [-2.05, 1.206, -8.041], [-8.283, -2.422, -8.032], [-4.169, 4.722, -8.02], [-10.426, 1.204, -5.5], [-4.17, -2.408, -5.5], [-8.341, -2.408, -5.5], [-6.256, 1.204, -5.5], [-4.17, 4.816, -5.5], [-2.085, 1.204, -5.5], [-8.341, 0.0, -4.666], [-6.256, 3.612, -4.666], [-6.256, -3.612, -4.666], [-4.17, 0.0, -4.666], [-2.085, 3.612, -4.666], [0.0, 0.0, -4.666], [-8.341, 0.0, -2.112], [-6.256, 3.612, -2.112], [-6.256, -3.612, -2.112], [-4.17, 0.0, -2.112], [-2.085, 3.612, -2.112], [0.0, 0.0, -2.112], [-10.426, 1.204, -1.277], [-4.17, -2.408, -1.277], [-8.341, -2.408, -1.277], [-6.256, 1.204, -1.277], [-4.17, 4.816, -1.277], [-2.085, 1.204, -1.277], [-10.426, 1.204, 1.277], [-4.17, -2.408, 1.277], [-8.341, -2.408, 1.277], [-6.256, 1.204, 1.277], [-4.17, 4.816, 1.277], [-2.085, 1.204, 1.277], [-8.341, 0.0, 2.112], [-6.256, 3.612, 2.112], [-6.256, -3.612, 2.112], [-4.17, 0.0, 2.112], [-2.085, 3.612, 2.112], [0.0, 0.0, 2.112], [-8.341, 0.0, 4.666], [-6.256, 3.612, 4.666], [-6.256, -3.612, 4.666], [-4.17, 0.0, 4.666], [-2.085, 3.612, 4.666], [0.0, 0.0, 4.666], [-10.426, 1.204, 5.5], [-4.17, -2.408, 5.5], [-8.341, -2.408, 5.5], [-6.256, 1.204, 5.5], [-4.17, 4.816, 5.5], [-2.085, 1.204, 5.5], [-6.045, 1.193, 7.984], [-10.591, 1.224, 8.027], [-8.301, -2.528, 8.033], [-2.136, 1.093, 8.058], [-4.111, 4.76, 8.079], [-4.055, -2.383, 8.152], [-8.345, 0.013, 8.424], [-10.342, -3.714, 8.966], [-6.229, -3.653, 8.979], [-6.131, 3.514, 8.987], [-4.151, -0.022, 9.041], [-0.024, -0.066, 9.057], [-8.214, 0.45, 10.754], [-4.521, 2.721, 11.013], [-7.178, -3.969, 11.332], [-1.736, 2.85, 11.53], [-0.241, 0.262, 11.597], [-6.538, 1.537, 12.324], [-7.81, -1.562, 12.309], [-10.912, -1.959, 12.367], [-5.69, 4.795, 12.522], [-3.471, 0.104, 12.48], [-9.968, 1.122, 12.514], [-4.684, -3.046, 12.535], [-7.977, -5.207, 13.989], [-3.786, 3.888, 14.036], [-9.244, -2.765, 14.059], [-6.646, 3.204, 14.154], [-2.387, 1.522, 14.14], [-7.938, 0.248, 14.084], [-1.044, -0.848, 14.287], [-5.143, 0.828, 14.227], [-10.802, -0.396, 14.231], [-6.457, -2.145, 14.233], [-3.745, -1.55, 14.231], [-5.23, -4.585, 14.335], [-8.631, -1.259, 16.482], [-1.69, 2.969, 16.474], [-0.314, 0.565, 16.569], [-7.257, 1.75, 16.521], [-4.464, 2.393, 16.504], [-7.284, -3.685, 16.533], [-3.091, 5.346, 16.522], [-5.876, 4.773, 16.576], [-3.079, -0.017, 16.566], [-5.86, -0.636, 16.587], [-10.044, 1.122, 16.588], [-4.481, -3.05, 16.619], [-3.77, 3.868, 18.858], [-2.392, 1.473, 18.872], [-0.999, -0.939, 18.91], [-6.546, 3.265, 18.878], [-5.163, 0.862, 18.879], [-3.78, -1.548, 18.932], [-7.942, 0.245, 18.872], [-6.567, -2.158, 18.889], [-5.167, -4.564, 18.91], [-10.723, -0.367, 18.876], [-9.333, -2.762, 18.843], [-7.969, -5.174, 18.892], [-4.471, 2.367, 21.26], [-3.084, -0.052, 21.278], [-5.855, 4.788, 21.274], [-7.236, 1.767, 21.276], [-5.863, -0.654, 21.26], [-4.466, -3.063, 21.293], [-8.64, -1.259, 21.25], [-7.253, -3.683, 21.27], [-10.018, 1.165, 21.272], [-3.068, 5.378, 21.27], [-1.694, 2.955, 21.243], [-0.293, 0.554, 21.287]]}}, {"contact_face": "(110)", "contact_strains_percent": [6.5, -0.1], "area_angstrom2": 90.4, "formula": "Cd41S50Ta66", "electron_barrier_eV": 0.09, "hole_barrier_eV": 2.08, "interface_energy_J_per_m2": -0.41, "rough_electron_barrier_at_the_opposite_face_eV": 0.12, "k_mesh": [4, 4, 1], "largest_force_eV_per_angstrom": 0.058, "relaxation_settled": true, "thickest_mixed_layer_angstrom": 0.0, "contact_atoms": 66, "contact_atoms_over_3.6_angstrom_from_the_semiconductors": 44, "structure_from_the_learned_potential": {"lattice_angstrom": [[-4.17, 7.223, 0.0], [-8.341, -7.223, 0.0], [-2.958, 1.261, 38.295]], "species": ["Ta", "Ta", "Ta", "Ta", "Ta", "Ta", "Ta", "Ta", "Ta", "Ta", "Ta", "Ta", "Ta", "Ta", "Ta", "Ta", "Ta", "Ta", "Ta", "Ta", "Ta", "Ta", "S", "S", "S", "S", "S", "S", "S", "S", "Cd", "Cd", "Cd", "Cd", "Cd", "Cd", "S", "S", "S", "S", "S", "S", "Cd", "Cd", "Cd", "Cd", "Cd", "Cd", "S", "S", "S", "S", "S", "S", "Cd", "Cd", "Cd", "Cd", "Cd", "Cd", "S", "S", "S", "S", "S", "S", "Cd", "Cd", "Cd", "Cd", "Cd", "Cd", "S", "S", "S", "S", "S", "S", "Cd", "Cd", "Cd", "Cd", "Cd", "Cd", "S", "S", "S", "S", "S", "S", "Cd", "Cd", "Cd", "Cd", "Cd", "Cd", "S", "S", "S", "S", "S", "S", "Cd", "Cd", "Cd", "Cd", "Cd", "S", "S", "S", "S", "S", "S", "Ta", "Ta", "Ta", "Ta", "Ta", "Ta", "Ta", "Ta", "Ta", "Ta", "Ta", "Ta", "Ta", "Ta", "Ta", "Ta", "Ta", "Ta", "Ta", "Ta", "Ta", "Ta", "Ta", "Ta", "Ta", "Ta", "Ta", "Ta", "Ta", "Ta", "Ta", "Ta", "Ta", "Ta", "Ta", "Ta", "Ta", "Ta", "Ta", "Ta", "Ta", "Ta", "Ta", "Ta"], "cartesian_positions_angstrom": [[-3.925, -1.922, -15.318], [-8.838, -1.405, -15.294], [-6.202, 0.034, -15.29], [-8.468, 1.999, -15.284], [-6.559, -3.318, -15.279], [-3.164, 4.584, -15.243], [-3.551, 1.356, -15.243], [-5.824, 3.319, -15.258], [-1.268, -0.61, -15.239], [-11.097, 0.609, -15.235], [-9.217, -4.628, -15.212], [-4.145, -3.536, -13.11], [-8.622, 0.224, -13.111], [-3.845, -0.273, -13.041], [-3.483, 3.013, -12.992], [-6.34, -1.633, -13.019], [-11.312, -1.003, -12.964], [-5.698, 4.996, -12.958], [-6.64, -5.014, -12.942], [-6.113, 1.682, -12.922], [-8.938, -3.029, -12.887], [-1.172, 1.008, -12.851], [-8.42, 1.959, -11.423], [-9.461, -1.216, -11.317], [-6.898, -3.241, -11.308], [-7.665, -6.524, -11.294], [-5.586, -0.088, -11.268], [-5.273, 3.309, -11.264], [-2.219, -0.641, -11.243], [-1.816, 2.806, -11.257], [-8.418, -0.004, -8.992], [-4.205, -0.048, -8.948], [-0.04, 0.071, -8.861], [-10.385, -3.629, -8.797], [-6.256, -3.598, -8.8], [-6.158, 3.553, -8.787], [-4.112, -2.451, -8.131], [-4.106, 4.876, -8.091], [-6.31, 1.141, -8.062], [-10.422, 1.23, -8.047], [-2.16, 1.167, -8.041], [-8.339, -2.375, -8.032], [-10.426, 1.204, -5.5], [-4.17, -2.408, -5.5], [-8.341, -2.408, -5.5], [-6.256, 1.204, -5.5], [-4.17, 4.816, -5.5], [-2.085, 1.204, -5.5], [-8.341, 0.0, -4.666], [-6.256, 3.612, -4.666], [-6.256, -3.612, -4.666], [-4.17, 0.0, -4.666], [-2.085, 3.612, -4.666], [0.0, 0.0, -4.666], [-8.341, 0.0, -2.112], [-6.256, 3.612, -2.112], [-6.256, -3.612, -2.112], [-4.17, 0.0, -2.112], [-2.085, 3.612, -2.112], [0.0, 0.0, -2.112], [-10.426, 1.204, -1.277], [-4.17, -2.408, -1.277], [-8.341, -2.408, -1.277], [-6.256, 1.204, -1.277], [-4.17, 4.816, -1.277], [-2.085, 1.204, -1.277], [-10.426, 1.204, 1.277], [-4.17, -2.408, 1.277], [-8.341, -2.408, 1.277], [-6.256, 1.204, 1.277], [-4.17, 4.816, 1.277], [-2.085, 1.204, 1.277], [-8.341, 0.0, 2.112], [-6.256, 3.612, 2.112], [-6.256, -3.612, 2.112], [-4.17, 0.0, 2.112], [-2.085, 3.612, 2.112], [0.0, 0.0, 2.112], [-8.341, 0.0, 4.666], [-6.256, 3.612, 4.666], [-6.256, -3.612, 4.666], [-4.17, 0.0, 4.666], [-2.085, 3.612, 4.666], [0.0, 0.0, 4.666], [-10.426, 1.204, 5.5], [-4.17, -2.408, 5.5], [-8.341, -2.408, 5.5], [-6.256, 1.204, 5.5], [-4.17, 4.816, 5.5], [-2.085, 1.204, 5.5], [-1.998, 1.319, 7.992], [-8.166, -2.457, 8.003], [-6.48, 1.273, 8.008], [-4.23, -2.567, 8.053], [-4.064, 4.794, 8.069], [-10.488, 1.252, 8.076], [-4.212, 0.021, 8.322], [-8.428, -0.066, 8.961], [-6.235, -3.665, 9.008], [-0.083, -0.025, 8.965], [-10.269, -3.593, 9.002], [-6.182, 3.64, 9.021], [-4.596, 0.528, 10.59], [-9.176, -3.746, 11.357], [-0.708, 0.232, 11.384], [-8.724, -0.492, 11.408], [-5.848, 4.001, 11.487], [-10.659, 1.486, 12.113], [-3.29, 2.174, 12.123], [-11.257, -1.782, 12.122], [-6.395, -2.419, 12.168], [-3.559, -1.214, 12.173], [-6.474, 1.032, 12.227], [-7.264, -4.031, 13.781], [-4.295, 0.617, 13.817], [-3.883, 3.894, 13.816], [-11.755, -0.04, 13.843], [-4.611, -2.66, 13.87], [-1.544, 1.884, 13.859], [-6.941, -0.752, 13.9], [-9.527, -2.05, 13.898], [-1.874, -1.332, 13.924], [-9.091, 1.264, 13.956], [-6.554, 2.642, 14.035], [-4.417, -1.026, 16.12], [-4.038, 2.251, 16.119], [-3.631, 5.532, 16.135], [-7.423, -5.638, 16.135], [-7.071, -2.392, 16.147], [-9.73, -3.694, 16.125], [-1.76, 0.288, 16.135], [-9.342, -0.396, 16.154], [-6.688, 0.934, 16.173], [-8.959, 2.913, 16.172], [-6.306, 4.27, 16.203], [-3.841, 3.881, 18.435], [-1.561, 1.91, 18.421], [-11.791, -0.064, 18.438], [-6.495, 2.589, 18.461], [-4.226, 0.617, 18.431], [-1.937, -1.341, 18.45], [-9.144, 1.256, 18.442], [-6.878, -0.709, 18.438], [-4.599, -2.659, 18.438], [-9.525, -2.045, 18.425], [-7.247, -4.008, 18.435], [-4.019, 2.252, 20.752], [-1.745, 0.268, 20.752], [-3.638, 5.494, 20.744], [-6.685, 0.964, 20.734], [-4.409, -1.009, 20.74], [-6.308, 4.228, 20.755], [-9.334, -0.392, 20.728], [-7.061, -2.345, 20.72], [-8.961, 2.924, 20.732], [-9.707, -3.693, 20.74], [-7.429, -5.654, 20.731]]}, "structure_relaxed_in_r2scan": {"lattice_angstrom": [[-4.17, 7.223, 0.0], [-8.341, -7.223, 0.0], [-3.044, 1.268, 38.243]], "species": ["Ta", "Ta", "Ta", "Ta", "Ta", "Ta", "Ta", "Ta", "Ta", "Ta", "Ta", "Ta", "Ta", "Ta", "Ta", "Ta", "Ta", "Ta", "Ta", "Ta", "Ta", "Ta", "S", "S", "S", "S", "S", "S", "S", "S", "Cd", "Cd", "Cd", "Cd", "Cd", "Cd", "S", "S", "S", "S", "S", "S", "Cd", "Cd", "Cd", "Cd", "Cd", "Cd", "S", "S", "S", "S", "S", "S", "Cd", "Cd", "Cd", "Cd", "Cd", "Cd", "S", "S", "S", "S", "S", "S", "Cd", "Cd", "Cd", "Cd", "Cd", "Cd", "S", "S", "S", "S", "S", "S", "Cd", "Cd", "Cd", "Cd", "Cd", "Cd", "S", "S", "S", "S", "S", "S", "Cd", "Cd", "Cd", "Cd", "Cd", "Cd", "S", "S", "S", "S", "S", "S", "Cd", "Cd", "Cd", "Cd", "Cd", "S", "S", "S", "S", "S", "S", "Ta", "Ta", "Ta", "Ta", "Ta", "Ta", "Ta", "Ta", "Ta", "Ta", "Ta", "Ta", "Ta", "Ta", "Ta", "Ta", "Ta", "Ta", "Ta", "Ta", "Ta", "Ta", "Ta", "Ta", "Ta", "Ta", "Ta", "Ta", "Ta", "Ta", "Ta", "Ta", "Ta", "Ta", "Ta", "Ta", "Ta", "Ta", "Ta", "Ta", "Ta", "Ta", "Ta", "Ta"], "cartesian_positions_angstrom": [[-3.897, -1.931, -15.374], [-8.807, -1.39, -15.312], [-6.175, 0.028, -15.311], [-8.434, 1.975, -15.33], [-6.53, -3.322, -15.315], [-3.145, 4.606, -15.285], [-3.523, 1.365, -15.273], [-5.791, 3.314, -15.275], [-1.246, -0.605, -15.267], [-11.081, 0.615, -15.259], [-9.187, -4.624, -15.234], [-4.079, -3.521, -13.2], [-8.58, 0.185, -13.122], [-3.848, -0.296, -13.054], [-3.48, 3.044, -13.004], [-6.32, -1.656, -13.048], [-11.331, -0.988, -12.979], [-5.689, 5.007, -12.962], [-6.646, -5.012, -12.995], [-6.065, 1.668, -12.976], [-8.957, -3.025, -12.919], [-1.193, 1.015, -12.895], [-8.424, 1.996, -11.477], [-9.504, -1.214, -11.313], [-6.951, -3.248, -11.33], [-7.696, -6.493, -11.321], [-5.599, -0.116, -11.277], [-5.27, 3.315, -11.266], [-2.232, -0.638, -11.232], [-1.831, 2.798, -11.263], [-8.426, 0.004, -9.01], [-4.197, -0.071, -8.982], [-0.055, 0.051, -8.88], [-10.403, -3.632, -8.795], [-6.278, -3.61, -8.831], [-6.186, 3.541, -8.803], [-4.133, -2.467, -8.107], [-4.131, 4.865, -8.066], [-6.307, 1.127, -8.054], [-10.439, 1.22, -8.037], [-2.169, 1.161, -8.024], [-8.35, -2.373, -8.021], [-10.426, 1.204, -5.5], [-4.17, -2.408, -5.5], [-8.341, -2.408, -5.5], [-6.256, 1.204, -5.5], [-4.17, 4.816, -5.5], [-2.085, 1.204, -5.5], [-8.341, 0.0, -4.666], [-6.256, 3.612, -4.666], [-6.256, -3.612, -4.666], [-4.17, 0.0, -4.666], [-2.085, 3.612, -4.666], [0.0, 0.0, -4.666], [-8.341, 0.0, -2.112], [-6.256, 3.612, -2.112], [-6.256, -3.612, -2.112], [-4.17, 0.0, -2.112], [-2.085, 3.612, -2.112], [0.0, 0.0, -2.112], [-10.426, 1.204, -1.277], [-4.17, -2.408, -1.277], [-8.341, -2.408, -1.277], [-6.256, 1.204, -1.277], [-4.17, 4.816, -1.277], [-2.085, 1.204, -1.277], [-10.426, 1.204, 1.277], [-4.17, -2.408, 1.277], [-8.341, -2.408, 1.277], [-6.256, 1.204, 1.277], [-4.17, 4.816, 1.277], [-2.085, 1.204, 1.277], [-8.341, 0.0, 2.112], [-6.256, 3.612, 2.112], [-6.256, -3.612, 2.112], [-4.17, 0.0, 2.112], [-2.085, 3.612, 2.112], [0.0, 0.0, 2.112], [-8.341, 0.0, 4.666], [-6.256, 3.612, 4.666], [-6.256, -3.612, 4.666], [-4.17, 0.0, 4.666], [-2.085, 3.612, 4.666], [0.0, 0.0, 4.666], [-10.426, 1.204, 5.5], [-4.17, -2.408, 5.5], [-8.341, -2.408, 5.5], [-6.256, 1.204, 5.5], [-4.17, 4.816, 5.5], [-2.085, 1.204, 5.5], [-2.001, 1.315, 8.005], [-8.184, -2.458, 8.015], [-6.456, 1.268, 8.021], [-4.214, -2.558, 8.077], [-4.068, 4.782, 8.083], [-10.478, 1.239, 8.097], [-4.205, 0.019, 8.378], [-8.411, -0.066, 8.961], [-6.236, -3.665, 8.994], [-0.076, -0.028, 8.95], [-10.277, -3.597, 9.002], [-6.18, 3.626, 9.03], [-4.63, 0.497, 10.669], [-9.109, -3.773, 11.377], [-0.669, 0.242, 11.404], [-8.698, -0.502, 11.45], [-5.793, 3.996, 11.524], [-10.599, 1.491, 12.155], [-3.267, 2.175, 12.153], [-11.212, -1.777, 12.155], [-6.346, -2.428, 12.218], [-3.52, -1.227, 12.188], [-6.468, 1.059, 12.314], [-7.21, -4.053, 13.849], [-4.242, 0.622, 13.876], [-3.822, 3.894, 13.865], [-11.718, -0.031, 13.893], [-4.551, -2.65, 13.926], [-1.505, 1.878, 13.878], [-6.897, -0.77, 13.953], [-9.468, -2.068, 13.94], [-1.846, -1.345, 13.933], [-8.997, 1.269, 13.975], [-6.488, 2.682, 14.11], [-4.431, -1.018, 16.16], [-4.054, 2.252, 16.153], [-3.639, 5.54, 16.162], [-7.439, -5.63, 16.159], [-7.072, -2.382, 16.179], [-9.73, -3.685, 16.156], [-1.762, 0.299, 16.175], [-9.345, -0.388, 16.162], [-6.7, 0.923, 16.23], [-8.961, 2.925, 16.196], [-6.297, 4.285, 16.247], [-3.867, 3.892, 18.437], [-1.601, 1.922, 18.409], [-11.842, -0.06, 18.429], [-6.53, 2.601, 18.466], [-4.254, 0.618, 18.429], [-1.969, -1.338, 18.448], [-9.182, 1.263, 18.44], [-6.91, -0.702, 18.446], [-4.641, -2.656, 18.436], [-9.568, -2.03, 18.407], [-7.286, -4.003, 18.417], [-4.083, 2.267, 20.725], [-1.808, 0.283, 20.713], [-3.694, 5.511, 20.718], [-6.737, 0.972, 20.72], [-4.458, -1.008, 20.712], [-6.357, 4.234, 20.741], [-9.392, -0.384, 20.67], [-7.124, -2.347, 20.667], [-9.003, 2.928, 20.689], [-9.774, -3.682, 20.686], [-7.478, -5.648, 20.676]]}}], "notes_on_the_results": {"notes": ["in cells 1, 2 and 3 the two interfaces together are rich in the semiconductor's anions, as the search could choose among a face's endings and add atoms; a real contact with fewer to draw on could have another barrier", "the chemical potentials given are in the middle of the range that the two crystals allow; the search could add or remove atoms at those, as if from a reservoir, and the interface energy includes what that gained; had the two crystals been their only source, with pure elements left over, the same cells would give about 0.3 J/m², or less if those elements reacted in turn", "at electron barriers under 0.18 eV the Fermi level is inside r²SCAN's own conduction band, whose electrons may hold the barrier up", "the calculated gap is 0.2 to 0.4 eV narrower than the measured one"]}, "run_times": ["structure search with the learned potential PET-MAD, 3 runs (110 to 164 atoms): 484 to 776 s each on 16 vCPUs (AMD EPYC).", "r²SCAN relaxation in our DFT code, 3 runs (110 to 164 atoms): 264 to 729 s each on 16 vCPUs (AMD EPYC, Intel Xeon).", "r²SCAN single point in our DFT code (110 atoms): 1,101 s on 16 vCPUs (Intel Xeon).", "r²SCAN single point in our DFT code, 2 runs (157 to 164 atoms): 332 to 486 s each on 60 vCPUs (AMD EPYC)."]}